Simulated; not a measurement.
{"formula": "Y3GaS6", "space_group": "Cmc2_1", "property": "Bader charges", "method": {"name": "r²SCAN, with Bader's analysis of the density", "program": "our DFT code", "known_error": "In our tests on over 100 crystals, our DFT code's and VASP's mean charges of an element differed by 0.01 e in the median, and by about 0.3 e at most, in perchlorates, where our DFT code's match a calculation with all the electrons."}, "notes": ["Sites are numbered by element in the order of the structure's list, and are given only where an element's atoms differ by 0.05 e or more.", "A Bader charge is not an oxidation state: in a salt it's usually smaller, and in an alloy it also counts how the atoms share the space.", "Our own script averages the atoms' charges, and gives any maximum of the density on a bond between two like atoms of a non-metal or metalloid to those atoms.", "The remaining notes are on the crystal's structure and ground state.", "The gap in r²SCAN is typically 20 to 30% too narrow, by our tests."], "structure": {"cell": {"a": 10.695, "b": 13.288, "c": 6.451}, "sites": [["Y", "4a", 0, 0.0984, 0], ["Y", "8b", 0.185, 0.4002, 0.0873], ["Ga", "4a", 0, 0.2995, 0.6249], ["S", "4a", 0, 0.2832, 0.2757], ["S", "4a", 0, 0.459, 0.7689], ["S", "8b", 0.1626, 0.0299, 0.2927], ["S", "8b", 0.1647, 0.2331, 0.8024]], "relaxed_in": "r²SCAN", "starting_structure": "a calculated one from the Materials Project"}, "values": {"mean_charges_e": {"Y": 2.05, "Ga": 1.32, "S": -1.25}, "charges_of_unlike_sites_e": {"S1": -1.18, "S2": -1.24, "S3": -1.33, "S4": -1.2}, "mean_basin_volumes_Å3": {"Y": 14.7, "Ga": 12.8, "S": 28.7}}, "ground_state": {"method": "r²SCAN", "program": "our DFT code", "energy_above_hull_meV_per_atom": 0, "magnetic_order": "none"}, "run_times": {"this_property": ["Our DFT code, r²SCAN single point with Bader charges (20 atoms, 90 k-points): 62 s on 4 vCPUs (Intel Xeon)."]}}